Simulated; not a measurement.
{"formula": "RbBaCrH6", "space_group": "F-43m", "property": "magnetic ordering temperature, exchange couplings and magnons", "method": {"name": "r²SCAN fit to collinear orders' energies, with a classical Monte Carlo", "program": "The DFT code and UppASD 6.0.2", "known_error": "On insulators in our tests, it came within a quarter of the measured ordering temperature for 8 of 17, and was mostly too high."}, "notes": ["The couplings are from the energies of collinear orders, with the relaxed crystal held. 10 runs were made, in cells of up to 36 atoms. The k-meshes have 16 to 36 points.", "The Curie–Weiss temperature is much rougher than an ordering temperature, and can have the wrong sign where couplings compete.", "A coupling's neighbours are the number of such pairs that an atom of its first site has, on average.", "With the same couplings, quantum spins S would have mean-field and Curie–Weiss temperatures (S + 1)/S times as large as these classical ones.", "For Cr, Mn, Fe and Ni, r²SCAN's couplings are about 1.2 to 2.2 times too strong (judging by Alaei et al., arXiv:2504.15764). Classical spins order too low, which partly hides that in the temperature.", "The remaining notes are on the crystal's structure and ground state.", "r²SCAN can choose the wrong magnetic order, or give one to a crystal that really has none."], "caution": "Some of these results are doubtful; see the notes after them.", "values": {"neel_temperature_K": null, "mean_field_temperature_K": 5.0, "curie_weiss_temperature_K": -15, "model_keeps_the_order": true, "magnon_bandwidth_meV": 1.7, "fastest_magnon_speed_km_per_s": 1.1, "mean_spins_with_what_they_induce_μB": {"Cr": 3.0}, "chief_couplings": [{"pair": "Cr–Cr", "distance_Å": 5.78, "neighbours": 12, "spins": "67% opposed", "J_meV": -0.32}]}, "structure": {"cell": {"a": 8.179}, "sites": [["Rb", "4a", 0, 0, 0], ["Ba", "4b", 0.5, 0.5, 0.5], ["Cr", "4c", 0.25, 0.25, 0.25], ["H", "24g", 0.0379, 0.25, 0.25]], "relaxed_in": "r²SCAN", "starting_structure": "a calculated one, made by putting other elements into a structure from the Materials Project or the Crystallography Open Database and relaxing it with the learned potential PET-OMat"}, "ground_state": {"method": "r²SCAN", "program": "dft", "energy_above_hull_meV_per_atom": 0, "magnetic_order": "antiferromagnetic"}, "notes_on_the_results": {"notes": ["They are fitted to E = −Σ J e·e over pairs of unit vectors, so a positive J favours parallel spins. There are 2 couplings, out to 8.2 Å, which take in those of longer bonds. Of the couplings, 1 is too small to tell from none, and taken as none. The fit misses the energies by 0.02 meV per spin, where those energies span 2.6 meV per spin.", "All of one atom's couplings add up to: Cr +1.30 meV. In such a sum each counts as positive where it favours this order. In the model, parallel spins lie 2.6 meV per spin above this order, with the structure held.", "In the model this order is stable against every small turn, so no spiral, canting or other order lies lower.", "In a classical Monte Carlo (UppASD) it orders at 1.7 K, against 5.0 K in mean field. In two directions or three the order has next to no stiffness against a slow twist, since its couplings are weak there, or cancel. The Monte Carlo's figure then rests on what little holds the order together, and on the shape of the sample that was simulated, so it isn't given as a value. Whether and where the real crystal orders would also depend on quantum fluctuations and on the anisotropy, which is left out.", "The magnons are from linear spin-wave theory without anisotropy. The long waves' speed in the slowest direction couldn't be settled.", "The remaining notes are on the crystal's structure and ground state.", "Without a U, the gap in r²SCAN of a compound with moments on an open d shell can be several times too narrow."]}, "run_times": {"this_property": ["r²SCAN single point, 8 runs (spin-polarised): from 16 s (18 atoms, 32 k-points) to 35 s (36 atoms, 16 k-points) on 4 vCPUs (Intel Xeon), summing to 3.5 min.", "r²SCAN single point, 2 runs (36 atoms, 16 k-points, spin-polarised): 11 to 21 s each on 16 vCPUs (Intel Xeon).", "UppASD, classical Heisenberg Monte Carlo temperature scan with the model's ground state and spin waves (2 spins and 12 couplings per cell, supercells of some thousands of spins): 19 s on 16 vCPUs (Intel Xeon).", "Together these used 27 vCPU-minutes."]}}